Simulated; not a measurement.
{"formula": "Y6P2TeS3", "space_group": "C2/m", "property": "band gap", "method": {"name": "HSE06, without phonons or spin–orbit coupling, but for the values that name the coupling", "program": "dft", "known_error": "In our tests HSE06 closed several narrow gaps, of up to 0.3 eV, and an optical one of 0.75 eV. A zero can also be false where the real crystal has a lower symmetry."}, "notes": ["The calculation keeps the crystal's symmetry, so it could miss a gap that needs orbitals or charges to order, or atoms to pair."], "values": {"band_gap_eV": 0.0, "band_gap_with_spin_orbit_eV": 0.0}, "structure": {"cell": {"a": 17.492, "b": 4.017, "c": 8.091, "beta": 102.58}, "sites": [["Y", "4i", 0.1697, 0, 0.5777], ["Y", "4i", 0.1769, 0, 0.1038], ["Y", "4i", 0.4947, 0, 0.7198], ["P", "4i", 0.3325, 0, 0.6647], ["Te", "2a", 0, 0, 0], ["S", "2c", 0, 0, 0.5], ["S", "4i", 0.3373, 0, 0.165]], "relaxed_in": "r²SCAN", "starting_structure": "a calculated one from the Alexandria database"}, "ground_state": {"method": "r²SCAN", "program": "dft", "energy_above_hull_meV_per_atom": 49, "band_gap_eV": 0.0, "band_gap_with_spin_orbit_eV": 0.0, "magnetic_order": "none"}, "notes_on_the_results": {"notes": ["When HSE06 is made self-consistent with spin–orbit coupling, there is still no gap."]}, "run_times": {"this_property": ["HSE06 single point with band energies (12 atoms, 64 k-points, bands at 12 k-points): 33 s on 16 vCPUs (AMD EPYC).", "r²SCAN+SOC single point with band energies (12 atoms, 108 k-points, with a search for the band edges over many further k-points): 45 s on 16 vCPUs (AMD EPYC).", "HSE06+SOC single point with band energies (12 atoms, 64 k-points, bands at 5 k-points): 2.4 min on 32 vCPUs (AMD EPYC).", "Together these used 97 vCPU-minutes."]}}